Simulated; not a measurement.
{"formula": "Ca6Zn2N", "space_group": "Fm-3m", "property": "orbital make-up of the electronic states", "method": {"name": "r²SCAN, with Löwdin's projections of the states", "program": "our DFT code", "known_error": "In our tests on 61 crystals, our DFT code and VASP agreed within 0.05 eV on a centre and 1 point on a share nine times in ten, but another choice of orbitals often changes a share by 10 to 60% of itself, and typically moves a centre by 0.1 eV, or by 0.3 for an early metal's d and 0.7 for a metal's p."}, "notes": ["Our DFT code projects the states on free atoms' orbitals, made orthogonal by Löwdin's method, and our own script averages over energy, so counts and shares are approximate.", "A shell's centre is the mean energy of the middle 80% of its filled states, over all its element's atoms, and its marks are the means around their 10% and 90% points. Its count includes its share of the bonds, so a formally empty shell has one too.", "What a shell has below the lowest energy that is counted, as in the 2s bands of N, O and F, is left out, so its count can be short.", "In our tests against measurement (in arXiv:1505.05245 and arXiv:2007.11150), r²SCAN put the d states of Zn and Cd 1.6 to 3.2 eV too high.", "Energies are from the Fermi level, and states are counted down to −12 eV, or −17 for Zn 3d. A shell may have gaps between its marks, so its centre is a mean and needn't be a level. Weight in a distant band can pull a mark far out, and the centre too.", "Densities of states are of both spins, and are converged to about 5%, except beside narrow peaks and in dips. Those at the Fermi level are averaged over about 0.1 eV, so beside a steep edge they take in its tail.", "The empty d shell of Ca is projected on for the shares, and not for the counts.", "The d shell of Ca is wide enough to take in part of the neighbours' states, so its weight at the Fermi level can be too high."], "caution": "Some of these results are doubtful; see the notes after them.", "values": {"filled_shells": {"Zn 3d": {"electrons_per_atom": 10.0, "centre_eV": -6.91, "lower_mark_eV": -6.9, "upper_mark_eV": -6.9}, "N 2p": {"electrons_per_atom": 5.0, "centre_eV": -3.02, "lower_mark_eV": -3.3, "upper_mark_eV": -1.9}}, "states_at_the_fermi_level_per_eV_per_atom": 0.6, "mean_states_per_eV_per_atom_in_ranges_from_the_fermi_level": {"−1.5 to 0 eV": 0.54, "−0.3 to 0 eV": 0.59, "0 to 0.3 eV": 0.61, "0 to 1.5 eV": 0.55}, "shares_at_the_fermi_level_percent": {"Ca 3d": 58, "N 2p": 1, "the rest": 41}, "states_at_the_fermi_level_per_eV_per_atom_of_its_element": {"Ca 3d": 0.53, "Zn 3d": 0.003, "N 2p": 0.035}}, "structure": {"cell": {"a": 9.937}, "sites": [["Ca", "24e", 0.2389, 0, 0], ["Zn", "8c", 0.25, 0.25, 0.25], ["N", "4a", 0, 0, 0]], "relaxed_in": "r²SCAN", "starting_structure": "a calculated one from the Alexandria database"}, "ground_state": {"method": "r²SCAN", "program": "our DFT code", "energy_above_hull_meV_per_atom": 33, "magnetic_order": "ferromagnetic", "kind_of_order_is_decided_in_this_method": false}, "notes_on_the_results": {"notes": ["Within 1.5 eV of the Fermi level the density of states, per eV and atom and averaged over about 0.1 eV, is highest (1.26) at the upper end of that range. Within 1.5 eV of the Fermi level it is lowest (0.071) at +1.00 eV.", "The rest of the states lies in shells that aren't named, such as most elements' outer s, or in no orbital, as between the atoms. At the Fermi level it is so large that the named shells are a poor description. Most metals' empty p shells aren't projected on, so their neighbours' counts and shares take in part of that weight.", "The remaining notes are on the crystal's structure and ground state.", "The magnetic order is undecided, since no order with opposed spins was tried. DFT often gives a metal weak moments that the real one lacks, so this one's may not be real."]}, "run_times": {"this_property": ["Our DFT code, r²SCAN single point with density of states, 4 runs (9 atoms, 12×12×12 k-mesh for the density of states, spin-polarised): from 14 s (6×6×6 k-mesh) to 40 s (10×10×10 k-mesh) on 16 vCPUs (AMD EPYC), summing to 1.8 min.", "Of these, the runs added for the analysis of the shells (methods run: r²SCAN) used 13 vCPU-minutes.", "Of these, the runs added for the analysis of the Fermi level (methods run: r²SCAN) used 16 vCPU-minutes.", "A calculation may also rest on runs that weren't added for it."]}}